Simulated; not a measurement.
{"formula": "CrF5", "space_group": "P2_1", "property": "relaxed structure and formation energy", "method": {"name": "r²SCAN+U+rVV10 (U = 1 eV on Cr)", "program": "dft", "known_error": "On oxides and halides with a U in our tests, it missed measured formation enthalpies by 0.03 eV per atom and volumes by 2% on average; but in 131 F-rich crystals, r²SCAN+rVV10, mostly without a U, made every volume smaller than the measured one, by 6% on average. Its competing phases and elements may have used any of our builds. Put on one zero, their energies agreed within 0.13 meV per atom in nine of ten, but about one magnetic run in fifty ended in another state."}, "notes": ["The hull is built from a list of measured and predicted phases of these elements, in the same method. Most of those were relaxed by a learned potential and then loosely by DFT, which in a few left the potential's cell as it was.", "The energies of the metals with a U, and of O₂, F₂ and Cl₂, each have a shift that is fitted to measured formation enthalpies.", "In our tests on fluorides of Cr and Co, the method favoured the metal's higher valence by about 0.2 eV per metal atom, which bears on the energy above the hull.", "A label such as Cr1 counts that element's sites, in the structure's order.", "The formation energy is relative to Cr's fitted energy and F₂'s fitted energy.", "Its gap is called direct or indirect in the zone of the magnetic cell, which is twice as large as the crystal's primitive cell and folds its bands.", "In our tests on five chlorides and bromides, the gap in r²SCAN with a U was up to 1.5 eV too narrow. We have tested no fluoride, whose gap may be several eV too narrow.", "r²SCAN+U+rVV10 can choose the wrong magnetic order, or give one to a crystal that really has none."], "caution": "Some of these results are doubtful; see the notes after them.", "values": {"formation_energy_eV_per_atom": -2.284, "energy_above_hull_meV_per_atom": 0, "band_gap_eV": 1.01, "gap_is_direct": true, "least_direct_gap_eV": 1.01, "density_g_per_cm3": 3.2, "volume_Å3_per_atom": 12.71, "magnetic_order": "antiferromagnetic", "kind_of_order_is_decided_in_this_method": true, "net_moment_μB_per_formula_unit": 0.0, "dimensions_of_bonding": 1, "is_polar": true, "nearest_neighbours_Å": {"Cr–F": 1.69}, "neighbours": {"Cr1 and Cr2": "6 F (4 at 1.69 to 1.71 and 2 at 1.94 to 1.96 Å) [CrF₆ octahedron, uneven bonds, angles 82 to 97°]", "F1, F2, F3, F5, F6, F8, F9 and F10": "1 Cr at 1.69 to 1.71 Å", "F4 and F7": "2 Cr at 1.94 to 1.96 Å (138 to 141° apart)"}, "shortest_distances_of_other_pairs_Å": {"Cr–Cr": 3.64}, "lowest_mixture_of_other_formulas": [{"formula": "CrF6", "space_group": "R-3", "share_of_atoms": 0.583, "formation_energy_eV_per_atom": -2.011, "structure_is_from": "the Materials Project"}, {"formula": "CrF4", "space_group": "C2/c", "share_of_atoms": 0.417, "formation_energy_eV_per_atom": -2.605, "structure_is_from": "the Materials Project"}], "energy_above_that_mixture_meV_per_atom": -26}, "measured": ["Measured on CrF5 (Pbcm): formation enthalpy -1244 kJ/mol, or -2.149 eV per atom (give or take 0.021, at 298 K, from gas-phase and heterogeneous equilibria).", "Measured on CrF5 (Pbcm): formation enthalpy -1244 kJ/mol (give or take 0.021, at 298 K, from gas-phase and heterogeneous equilibria)."], "structure": {"cell": {"a": 5.223, "b": 8.673, "c": 6.75, "beta": 94.22}, "sites": [["Cr", "2a", 0.1818, 0, 0.0557], ["Cr", "2a", 0.2808, 0.4061, 0.5844], ["F", "2a", 0.1506, 0.1325, 0.2385], ["F", "2a", 0.2005, 0.8312, 0.932], ["F", "2a", 0.0213, 0.5873, 0.1196], ["F", "2a", 0.117, 0.405, 0.8346], ["F", "2a", 0.4357, 0.4069, 0.3699], ["F", "2a", 0.4491, 0.0832, 0.9714], ["F", "2a", 0.3912, 0.8907, 0.2601], ["F", "2a", 0.015, 0.9153, 0.5412], ["F", "2a", 0.2855, 0.2123, 0.615], ["F", "2a", 0.317, 0.5985, 0.628]], "relaxed_in": "r²SCAN+U+rVV10 (U = 1 eV on Cr)", "before_relaxation": {"source": "a guess, made by putting other elements into another crystal's structure, and relaxing or resizing it with learned potentials", "space_group": "P2_1", "cell": {"a": 5.552, "b": 9.72, "c": 7.388, "beta": 90.52}, "sites": [["Cr", "2a", 0.0194, 0, 0.0702], ["Cr", "2a", 0.4762, 0.3984, 0.6245], ["F", "2a", 0.0169, 0.0919, 0.2675], ["F", "2a", 0.0192, 0.8644, 0.9237], ["F", "2a", 0.2004, 0.5938, 0.0389], ["F", "2a", 0.234, 0.3924, 0.8141], ["F", "2a", 0.2463, 0.4037, 0.4673], ["F", "2a", 0.2467, 0.0909, 0.9686], ["F", "2a", 0.2647, 0.8906, 0.1947], ["F", "2a", 0.3083, 0.9032, 0.5412], ["F", "2a", 0.4776, 0.2248, 0.6559], ["F", "2a", 0.481, 0.5708, 0.6716]]}}, "notes_on_the_results": {"notes": ["DFT reaches this structure both by itself and after a learned potential has taken the relaxation's first steps. No distortion of lower symmetry was looked for, except any that an order of spins or orbitals brings, so the crystal may be unstable against one.", "The crystal's relaxation moved far from the starting structure.", "Through its 6 F, each Cr shares corners with 2 Cr (Cr–F–Cr 138 to 141°).", "The strongest bonds, judged by their lengths, form chains, and the shortest contact between those is F–F at 2.67 Å.", "Another structure of this formula, one from the Materials Project in space group Pbcm, lies 3 meV per atom below the crystal, which counts as a tie, and has nearly the same volume.", "Occupations of the d shells' natural orbitals, out of 1 for each spin, with U = 1 eV on Cr: Cr1, majority 0.96, 0.41, 0.37, 0.36, 0.35 and minority 0.36, 0.34, 0.29, 0.28, 0.21; Cr2, majority 0.96, 0.41, 0.36 × 2, 0.35 and minority 0.36, 0.34, 0.29, 0.28, 0.21.", "The electrons with a U may settle in several states, and this is the lowest that a search found in this cell."]}, "run_times": {"relaxation_and_ground_state": ["The learned potential PET-OMat, first guess at the structure, which DFT may not use (24 atoms): 83 s on 4 vCPUs (AMD EPYC).", "r²SCAN+U+rVV10 single point, 34 runs: from 10 s (24 atoms, 72 k-points, light settings) to 50 s (24 atoms, 192 k-points, spin-polarised) on 16 vCPUs (AMD EPYC), summing to 16 min.", "r²SCAN+U+rVV10 search for the lowest filling of the orbitals, 2 runs (24 atoms, 8 k-points, spin-polarised, light settings): 5.8 to 6.3 min each on 4 vCPUs (AMD EPYC).", "r²SCAN+U+rVV10 search for the lowest filling of the orbitals (48 atoms, 6 k-points, spin-polarised, light settings): 31 s on 16 vCPUs (AMD EPYC).", "r²SCAN+U+rVV10 relaxation, 7 runs (spin-polarised): from 17 s (24 atoms, 36 k-points, 2 steps) to 2.1 min (48 atoms, 60 k-points, 4 steps) on 16 vCPUs (AMD EPYC), summing to 7.2 min.", "r²SCAN+U+rVV10 single point with band energies, 2 runs (48 atoms, 60 k-points, spin-polarised): 1.8 min (bands at 37 k-points) and 2.1 min (bands at 55 k-points) on 16 vCPUs (AMD EPYC).", "Together these used 8.2 vCPU-hours."]}}